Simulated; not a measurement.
{"formula": "KAgOsBr6", "space_group": "P312", "property": "band gap", "method": {"name": "HSE06, without phonons or spin–orbit coupling", "program": "dft", "known_error": "In our one test on a magnet of a 4d or 5d metal HSE06's gap was about 2 eV wider than the measured one, and in 44 magnetic insulators of 3d metals it missed by 0.7 eV on average."}, "notes": ["Whether the gap is direct is judged in the zone of the magnetic cell, which is twice as large as the crystal's primitive cell and folds its bands.", "Spin–orbit coupling, which is left out, may change this gap.", "The remaining notes are on the crystal's structure and ground state.", "The magnetic orders were compared without spin–orbit coupling, which is strong on Os, and can change which is lowest.", "r²SCAN+rVV10 can choose the wrong magnetic order, or give one to a crystal that really has none."], "caution": "The crystal's structure or ground state is in some doubt; see the notes after the results.", "values": {"band_gap_eV": 1.18, "gap_type": "indirect", "least_direct_gap_eV": 1.3, "band_gap_with_spin_orbit_eV": null}, "structure": {"cell": {"a": 7.018, "c": 6.672}, "sites": [["K", "1a", 0, 0, 0], ["Ag", "1d", "1/3", "2/3", 0.5], ["Os", "1f", "2/3", "1/3", 0.5], ["Br", "6l", 0.3852, 0.0368, 0.7161]], "relaxed_in": "r²SCAN+rVV10", "starting_structure": "a calculated one from the Alexandria database"}, "ground_state": {"method": "r²SCAN+rVV10", "program": "dft", "energy_above_hull_meV_per_atom": 65, "band_gap_eV": 0.19, "band_gap_with_spin_orbit_eV": 0.17, "magnetic_order": "antiferromagnetic"}, "notes_on_the_results": {"notes": ["HSE06 with spin–orbit coupling isn't set up here for magnets. The change that the coupling makes in r²SCAN+rVV10 would leave a gap of 1.15 eV, but what it does to this partly filled shell there needn't hold in HSE06.", "The remaining notes are on the crystal's structure and ground state.", "A distortion to a lower symmetry strains the crystal by up to 1.7% and shifts atoms by up to 0.08 Å, which is averaged out in the structure that is given."]}, "run_times": {"this_property": ["HSE06 single point with band energies (18 atoms, 18 k-points, bands at 7 k-points, spin-polarised): 2.0 min on 32 vCPUs (Intel Xeon)."]}}